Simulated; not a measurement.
{"formula": "Sr2CaRuO6", "space_group": "Fm-3m", "property": "magnetocrystalline anisotropy and orbital moments", "method": {"name": "r²SCAN with spin–orbit coupling, by second variation with a local stand-in for r²SCAN's exchange–correlation kernel in the spins' response", "program": "dft", "known_error": "On 20 ferromagnetic metals in our tests, given their measured structures and orders, it had the measured easy direction for 15 and the anisotropy constant within a factor of two for 10, but another order can reverse its sign."}, "notes": ["These values belong to the calculated collinear order, which may well not be the real one, and another order would have others.", "The finest k-mesh has 343 points, with 85 empty bands and a smearing of 0.1 eV.", "By its cubic symmetry the crystal has no anisotropy of second order.", "The remaining notes are on the crystal's structure and ground state.", "Without a U, r²SCAN can turn an insulating oxide or halide with moments into a metal.", "r²SCAN can give a metal moments that are too large, or that the real one lacks, and can choose the wrong order."], "caution": "The crystal's structure or ground state is in some doubt; see the notes after the results.", "structure": {"cell": {"a": 8.195}, "sites": [["Sr", "8c", 0.25, 0.25, 0.25], ["Ca", "4a", 0, 0, 0], ["Ru", "4b", 0.5, 0.5, 0.5], ["O", "24e", 0.2686, 0, 0]], "relaxed_in": "r²SCAN", "starting_structure": "a calculated one from the Alexandria database"}, "values": {"anisotropy_constant_MJ_per_m3": null}, "ground_state": {"method": "r²SCAN", "program": "dft", "energy_above_hull_meV_per_atom": 48, "magnetic_order": "ferromagnetic"}, "notes_on_the_results": {"notes": ["None of the figures below is given as a value, since it is an oxide or a halide that comes out as a metal, which is often false and then spoils the anisotropy.", "Spin–orbit coupling is added to the collinear state by second variation. In r²SCAN the spin moments within atomic spheres are Ru 1.08, O 0.06 μB. The net spin moment gives μ₀M = 0.17 T.", "Orbital moments within atomic spheres, in second variation, with the spins along a, and positive where parallel to the atom's spin: Ru −0.064 μB.", "The remaining notes are on the crystal's structure and ground state.", "The crystal lies 48 meV per atom above another structure of this formula, one from Alexandria in space group P2_1/c.", "The Ru ions lie on a symmetry axis and, by a rough count from the net moment, may have their d level partly filled. Uniform strains that split it led to no clearly lower state, but no run started from a Jahn–Teller distortion that alternates from ion to ion. So r²SCAN could have missed a gap that needs such a distortion, or an order of the orbitals or charges.", "The ground state leaves out spin–orbit coupling, which is strong on Ru, and can change or remove the moments, and with them the order and any gap."]}, "run_times": {"this_property": ["r²SCAN single point with force-theorem magnetic anisotropy (10 atoms, 7×7×7 k-mesh, spin-polarised): 40 s on 4 vCPUs (Intel Xeon)."]}}